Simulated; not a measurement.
{"formula": "Ni2AlSi", "space_group": "P4/mmm", "property": "electric field gradients and quadrupole couplings", "method": {"name": "r²SCAN", "program": "our DFT code", "known_error": "In our tests on 74 crystals, 83 quadrupole couplings of various elements lay typically 10% from the measured ones, and within 25% four times in five, though small ones can be far off."}, "notes": ["The gradients are for atoms at rest. Vzz is the tensor's principal value of largest size. A coupling is the size of eQVzz/h, for the isotope's tabulated quadrupole moment Q (Stone, IAEA, INDC(NDS)-0833, 2021).", "The gradient at Ni is less sure than the known error says. In our repeats of gradients over 0.3 × 10²¹ V/m² that passed our other checks, our DFT code's and VASP's sizes differed by over a quarter at 17 of 48 sites of Ni and 12 of 44 of Ir, against 4% of all others."], "caution": "Some of these results are doubtful; see the notes after them.", "structure": {"cell": {"a": 2.799, "c": 5.758}, "sites": [["Ni", "2g", 0, 0, 0.2744], ["Al", "1c", 0.5, 0.5, 0], ["Si", "1d", 0.5, 0.5, 0.5]], "relaxed_in": "r²SCAN", "starting_structure": "a calculated one from the Alexandria database"}, "values": {"sites": {"Ni": {"Vzz_1e21_V_per_m2": -0.8, "asymmetry": 0.0, "isotope": "61Ni", "quadrupole_coupling_size_MHz": 3.12, "highest_NQR_line_MHz": 1.56}, "Al": {"Vzz_1e21_V_per_m2": 0.27, "asymmetry": 0.0, "Vzz_axis": "along c", "isotope": "27Al", "quadrupole_coupling_size_MHz": 0.95, "highest_NQR_line_MHz": 0.285}, "Si": {"Vzz_1e21_V_per_m2": -0.32, "asymmetry": 0.0}}}, "ground_state": {"method": "r²SCAN", "program": "our DFT code", "energy_above_hull_meV_per_atom": 49, "magnetic_order": "none"}, "notes_on_the_results": {"notes": ["By Löwdin's projections, Al's p orbital along the axis of Vzz holds 0.84 electrons, and the two across it 0.84 each on average. These counts move charge from anions to cations, so they compare only between sites with like neighbours, and to about 0.03 electron. In our tests an imbalance of under 0.2 electron followed the gradient poorly.", "At Ni and Si, a coarser mesh of k-points may change the gradient by up to a quarter, or by 0.04 × 10²¹ V/m² where it is small.", "The remaining notes are on the crystal's structure and ground state.", "The crystal lies 49 meV per atom above another structure of this formula, one from Alexandria in space group P6_3/mmc."]}, "run_times": {"this_property": ["Our DFT code, r²SCAN single point with electric field gradients (4 atoms, 21,866 k-points): 25 s on 16 vCPUs (Intel Xeon).", "Our DFT code, r²SCAN single point with electric field gradients (4 atoms, 8,712 k-points): 43 s on 4 vCPUs (Intel Xeon).", "Our DFT code, r²SCAN single point (4 atoms, 4,624 k-points): 33 s on 4 vCPUs (Intel Xeon).", "Together these used 12 vCPU-minutes."]}}